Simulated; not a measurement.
{"formula": "Ti3Sn5S12", "space_group": "Pm", "property": "orbital make-up of the electronic states", "method": {"name": "r²SCAN+rVV10, with Löwdin's projections of the states", "program": "our DFT code", "known_error": "In our tests on 61 crystals, our DFT code and VASP agreed within 0.05 eV on a centre and 1 point on a share nine times in ten, but another choice of orbitals often changes a share by 10 to 60% of itself, and typically moves a centre by 0.1 eV, or by 0.3 for an early metal's d and 0.7 for a metal's p."}, "notes": ["Our DFT code projects the states on free atoms' orbitals, made orthogonal by Löwdin's method, and our own script averages over energy, so counts and shares are approximate.", "A shell's centre is the mean energy of the middle 80% of its filled states, over all its element's atoms, and its marks are the means around their 10% and 90% points. Its count includes its share of the bonds, so a formally empty shell has one too.", "Energies are from the valence-band top, and states are counted down to −17 eV. A shell may have gaps between its marks, so its centre is a mean and needn't be a level. Weight in a distant band can pull a mark far out, and the centre too.", "The shares of the highest filled and the lowest empty state are means over any states that are degenerate with them. Those within 0.3 eV can differ, since a flatter band nearby can outweigh that state.", "The rest of the states lies in shells that aren't named, such as most elements' outer s, or in no orbital, as between the atoms. Most metals' empty p shells aren't projected on, so their neighbours' counts and shares take in part of that weight.", "These states are calculated without spin–orbit coupling, which would split Sn 5p."], "caution": "The crystal's structure or ground state is in some doubt; see the notes after the results.", "structure": {"cell": {"a": 9.017, "b": 3.608, "c": 13.567, "beta": 90.47}, "sites": [["Ti", "1a", 0, 0, 0], ["Ti", "1a", 0.4836, 0, 0.6046], ["Ti", "1b", 0.1678, 0.5, 0.5123], ["Sn", "1a", 0.3626, 0, 0.2363], ["Sn", "1a", 0.8692, 0, 0.395], ["Sn", "1b", 0.2933, 0.5, 0.8833], ["Sn", "1b", 0.6754, 0.5, 0.1097], ["Sn", "1b", 0.7803, 0.5, 0.732], ["S", "1a", 0.0085, 0, 0.5702], ["S", "1a", 0.096, 0, 0.8392], ["S", "1a", 0.3367, 0, 0.4549], ["S", "1a", 0.4968, 0, 0.0524], ["S", "1a", 0.5858, 0, 0.7711], ["S", "1a", 0.8602, 0, 0.1613], ["S", "1b", 0.0624, 0.5, 0.3498], ["S", "1b", 0.1551, 0.5, 0.0605], ["S", "1b", 0.3165, 0.5, 0.6627], ["S", "1b", 0.5595, 0.5, 0.2803], ["S", "1b", 0.6454, 0.5, 0.551], ["S", "1b", 0.8229, 0.5, 0.948]], "relaxed_in": "r²SCAN+rVV10", "starting_structure": "a calculated one from the Materials Project"}, "values": {"filled_shells": {"Ti 3d": {"electrons_per_atom": 2.5, "centre_eV": -3.19, "lower_mark_eV": null, "upper_mark_eV": -1.3}, "Sn 5s": {"electrons_per_atom": 1.7, "centre_eV": -5.77, "lower_mark_eV": -10.8, "upper_mark_eV": -0.9}, "Sn 5p": {"electrons_per_atom": 1.8, "centre_eV": null, "lower_mark_eV": null, "upper_mark_eV": -1.4}, "S 3p": {"electrons_per_atom": 4.6, "centre_eV": -3.0, "lower_mark_eV": -5.5, "upper_mark_eV": -1.2}}, "shares_within_0.3_eV_of_the_valence_band_top_percent": {"S 3p": 61, "Sn 5s": 19, "Ti 3d": 10, "Sn 5p": 8, "the rest": 2}, "shares_within_0.3_eV_of_the_conduction_band_bottom_percent": {"Ti 3d": 75, "S 3p": 12, "Sn 5p": 4, "Sn 5s": 4, "the rest": 5}, "shares_of_the_highest_filled_state_percent": {"S 3p": 62, "Sn 5s": 19, "Ti 3d": 10, "Sn 5p": 7, "the rest": 2}, "shares_of_the_lowest_empty_state_percent": {"Ti 3d": 82, "S 3p": 10, "Sn 5p": 2, "the rest": 6}}, "ground_state": {"method": "r²SCAN+rVV10", "program": "our DFT code", "energy_above_hull_meV_per_atom": 7, "magnetic_order": "none"}, "notes_on_the_results": {"notes": ["Part of Sn 5p lies far down, among the s bands, which pull its lower mark down to −13.2 eV, and can pull its centre too, which comes out at −5.11 eV, so neither is given as a value.", "Part of Ti 3d lies far down, among the s bands, which pull its lower mark down to −8.1 eV, so that isn't given as a value.", "The remaining notes are on the crystal's structure and ground state.", "In r²SCAN+rVV10, a gap as narrow as this crystal's is often half the real one, or less."]}, "run_times": {"this_property": ["Our DFT code, r²SCAN+rVV10 single point with density of states (20 atoms, 96 k-points, 360-point k-mesh for the density of states): 4.6 min on 16 vCPUs (Intel Xeon)."]}}